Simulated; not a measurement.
{"formula": "TaS3", "space_group": "P2_1/m", "property": "plasma frequency and Fermi velocity", "method": {"name": "r²SCAN+rVV10", "program": "The DFT code and BoltzTraP2 26.3.1", "known_error": "In our tests on 28 metals, its plasma frequencies missed the measured ones by 13% in the median and were mostly too high, most of all in the magnets Fe and FeSn, at 1.7 and 2.6 times the measured."}, "notes": ["BoltzTraP2 interpolated the bands from 1072 irreducible k-points. The sums over the Fermi surface are at 300 K, without spin–orbit coupling. The plasma frequency is Drude's, unscreened. All electrons are taken to have one mean free path λ, which isn't calculated. Correlations that make electrons heavier are left out.", "The remaining notes are on the crystal's structure and ground state.", "A crystal with this formula and space group has been made, but this one began from another, predicted structure, and needn't have the same arrangement of atoms."], "values": {"plasma_frequency_eV": 5.09, "rms_fermi_velocity_1e5_m_per_s": 9.02, "resistivity_times_mean_free_path_1e-16_ohm_m2": 19.4, "lowest_plasma_frequency_eV": 1.31, "highest_plasma_frequency_eV": 8.06, "resistivity_times_mean_free_path_along_best_axis_1e-16_ohm_m2": 9.17, "resistivity_times_mean_free_path_along_worst_axis_1e-16_ohm_m2": 129}, "structure": {"cell": {"a": 4.934, "b": 3.342, "c": 8.842, "beta": 97.86}, "sites": [["Ta", "2e", 0.2087, 0.25, 0.3314], ["S", "2e", 0.0757, 0.25, 0.8271], ["S", "2e", 0.585, 0.25, 0.8277], ["S", "2e", 0.7387, 0.25, 0.4538]], "relaxed_in": "r²SCAN+rVV10", "starting_structure": "a calculated one from the Alexandria database"}, "ground_state": {"method": "r²SCAN+rVV10", "program": "dft", "energy_above_hull_meV_per_atom": 46, "magnetic_order": "none"}, "notes_on_the_results": {"notes": ["The plasma frequency is 8.06 eV along a, 3.30 along b and 1.31 normal to the ab plane, with a root mean square of 5.09. On their own k-mesh, these sums have 0.22 states per eV and atom at the Fermi level.", "The resistivity times λ is 9.17 × 10⁻¹⁶ Ω m² along a, 26.3 along b and 129 normal to the ab plane, with a harmonic mean of 19.4.", "The remaining notes are on the crystal's structure and ground state.", "The crystal lies 46 meV per atom above another structure of this formula, a measured one (COD 4514335) in space group P2_1/m too but with its atoms arranged differently."]}, "run_times": {"this_property": ["r²SCAN+rVV10 single point with band energies, 5 runs (8 atoms, 320 k-points): from 8 s (bands at 145 k-points) to 12 s (bands at 1,072 k-points) on 16 vCPUs (AMD EPYC), summing to 46 s.", "BoltzTraP2, band interpolation and Boltzmann transport, 3 runs (8 atoms, 4 bands): from 5 s (145 irreducible k-points) to 6 s (1,072 irreducible k-points) on 4 vCPUs, summing to 16 s.", "Together these used 13 vCPU-minutes."]}}